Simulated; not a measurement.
{"formula": "Sc3Te2S2", "space_group": "C2/m", "property": "electric field gradients and quadrupole couplings", "method": {"name": "r²SCAN", "program": "dft", "known_error": "In our tests on 74 crystals, 83 quadrupole couplings of various elements lay typically 10% from the measured ones, and within 25% four times in five, though small ones can be far off."}, "notes": ["The gradients are for atoms at rest. Vzz is the tensor's principal value of largest size. A coupling is the size of eQVzz/h, for the isotope's tabulated quadrupole moment Q (Stone, IAEA, INDC(NDS)-0833, 2021). A site's number counts its element's sites in the structure's order.", "Spin–orbit coupling is left out, which can move the gradients at and beside Te. In our tests it moved some heavy elements' by next to nothing, and Bi's in Bi₂Se₃ by over half."], "caution": "Some of these results are doubtful; see the notes after them.", "structure": {"cell": {"a": 12.668, "b": 3.81, "c": 6.984, "beta": 98.27}, "sites": [["Sc", "2a", 0, 0, 0], ["Sc", "4i", 0.2413, 0, 0.7691], ["Te", "4i", 0.1199, 0, 0.3792], ["S", "4i", 0.3714, 0, 0.0984]], "relaxed_in": "r²SCAN", "starting_structure": "a calculated one from the Alexandria database"}, "values": {"sites": {"Sc1": {"Vzz_1e21_V_per_m2": -0.51, "asymmetry": 0.49, "Vzz_axis": "at 66° to its shortest bond (to S)", "isotope": "45Sc", "quadrupole_coupling_size_MHz": 2.74, "highest_NQR_line_MHz": 0.572}, "Sc2": {"Vzz_1e21_V_per_m2": 0.99, "asymmetry": 0.55, "Vzz_axis": "along its bonds to S and Te", "isotope": "45Sc", "quadrupole_coupling_size_MHz": 5.29, "highest_NQR_line_MHz": 1.1}, "Te": {"Vzz_1e21_V_per_m2": 3.47, "asymmetry": 0.67}, "S": {"Vzz_1e21_V_per_m2": -1.82, "asymmetry": 0.59, "isotope": "33S", "quadrupole_coupling_size_MHz": 3.06, "highest_NQR_line_MHz": 1.62}}}, "ground_state": {"method": "r²SCAN", "program": "dft", "energy_above_hull_meV_per_atom": 51, "magnetic_order": "none"}, "notes_on_the_results": {"notes": ["At Te and S, a coarser mesh of k-points may change the gradient by up to a quarter, or by 0.04 × 10²¹ V/m² where it is small."]}, "run_times": {"this_property": ["r²SCAN single point with electric field gradients, 2 runs (7 atoms): 7 s (1,250 k-points) and 23 s (2,592 k-points) on 16 vCPUs (AMD EPYC)."]}}